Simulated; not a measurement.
{"material": "amorphous Ta₀.₇La₀.₃O₂.₂ on GaN", "family": "amorphous insulators on GaN and silicon carbide", "design": {"channel": "GaN", "host": "Ta", "guest": "La", "share": 0.3, "nitrogen": 0}, "what": "one cell of amorphous Ta₀.₇La₀.₃O₂.₂", "formula": "La9Ta21O66", "method": "Quenched from the melt with the learned potential PET-MAD, which also gave the vibrations, and relaxed with its cell in r²SCAN (our DFT code). The gap with vibrations is from one snapshot, so its difference from the gap at rest is noisy. A gap is at Γ. It passes over one filled level for every 20 anions, and up to as many empty ones that are spread over fewer than ten atoms. The optical permittivity is from r²SCAN in VASP.", "check_against_measurements": {"summary": "Barriers for holes were compared with 18 photoemission values from three groups, mostly of simple oxides on GaN. A change of insulator within one group's values was 0.63 eV off, against 1.03 eV for predicting no change, but among the metal oxides alone it was hardly better than predicting no change. Barriers for electrons failed the same check (1.6 eV off, no better than no change), and oxynitrides, the interface's own dipole and the other properties are unchecked.", "properties": {"barrier for holes": {"bar": "missed, with an error in a change of 0.63 eV, where 0.5 was allowed and predicting no change gives 1.03", "least_change_taken_as_resolved": "0.65 eV"}}, "failed": {"barrier for electrons": "an error in a change of 1.63 eV, against a bar of 0.50 and 1.60 for predicting no change"}}, "known_limit": "Against 12 measured cases on GaN and SiC, ten of this method's conduction edges were within about 0.8 eV, as often high as low. MgO's was about 3 eV too low, and that of an oxide of Al and Ti 1.5 eV too high. So a change in the barrier for electrons between insulators was no better than predicting none.", "caveats": ["By our own rule, a cell is partly crystallised if its cations' strongest Bragg peak is over half a perfect crystal's. Glassy ones have 0.15 to 0.4 of it, and some lie between.", "The hybrid's gaps of these glasses can miss those of real films by about 2 eV either way. Silica's is 9.9 eV against a measured 8.9 (Afanas'ev and Stesmans, 2000), and MgO's barriers on GaN are 2.3 eV for holes and 0.1 for electrons, against a measured 1.2 and 2.8 (Supardan and colleagues, 2019)."], "quench_ps": 13.8, "partly_crystallised": false, "density_g_cm3": 7.457, "optical_permittivity_zz": 4.264, "gap_ev": {"r2scan": 4.204, "hse06": 5.168, "dielectric_dependent_pbe0": 5.793, "dielectric_dependent_pbe0_with_vibrations": 5.739}, "cations": {"La": {"anions_around": 7.667, "median_bond_angstrom": 2.509}, "Ta": {"anions_around": 5.857, "median_bond_angstrom": 1.971}}, "largest_force_left_ev_angstrom": 0.05, "structure_from_learned_potential": {"lattice_angstrom": [[11.103, 0.0, 0.0], [0.0, 11.103, 0.0], [0.0, 0.0, 11.103]], "sites_fractional": [["O", 0.7036, 0.7003, 0.3026], ["Ta", 0.519, 0.8943, 0.5591], ["O", 0.6562, 0.9142, 0.1751], ["O", 0.1342, 0.9073, 0.7526], ["Ta", 0.5646, 0.7995, 0.2561], ["Ta", 0.7919, 0.0243, 0.888], ["O", 0.9283, 0.5578, 0.0617], ["O", 0.08, 0.3514, 0.9143], ["O", 0.7678, 0.4829, 0.5575], ["O", 0.9435, 0.6217, 0.3807], ["Ta", 0.9807, 0.9611, 0.3513], ["O", 0.2163, 0.088, 0.5656], ["Ta", 0.4246, 0.5714, 0.4398], ["O", 0.4774, 0.7227, 0.8733], ["O", 0.4347, 0.5044, 0.6287], ["La", 0.6329, 0.6093, 0.6745], ["Ta", 0.2483, 0.0439, 0.7339], ["O", 0.693, 0.8777, 0.9126], ["Ta", 0.5409, 0.5743, 0.001], ["O", 0.3864, 0.1633, 0.758], ["O", 0.8051, 0.2323, 0.7118], ["La", 0.2863, 0.2824, 0.2513], ["O", 0.0673, 0.0253, 0.0653], ["O", 0.2483, 0.0231, 0.9068], ["O", 0.3617, 0.4369, 0.3738], ["O", 0.7793, 0.7171, 0.5535], ["O", 0.8329, 0.2767, 0.1193], ["O", 0.2706, 0.643, 0.495], ["O", 0.9167, 0.6575, 0.8224], ["O", 0.4112, 0.9325, 0.7119], ["La", 0.9419, 0.8113, 0.6677], ["O", 0.1387, 0.0246, 0.3269], ["O", 0.5644, 0.1987, 0.0676], ["O", 0.2014, 0.7967, 0.3163], ["O", 0.7871, 0.4421, 0.3344], ["O", 0.526, 0.311, 0.8457], ["O", 0.2947, 0.3141, 0.5899], ["O", 0.6184, 0.8374, 0.6982], ["O", 0.3692, 0.0984, 0.2815], ["Ta", 0.4661, 0.1687, 0.9378], ["La", 0.6794, 0.1232, 0.2351], ["La", 0.2186, 0.544, 0.6791], ["O", 0.4686, 0.996, 0.9487], ["O", 0.0778, 0.2531, 0.1637], ["O", 0.6037, 0.4509, 0.0859], ["Ta", 0.9822, 0.5329, 0.906], ["O", 0.4012, 0.8673, 0.2147], ["Ta", 0.2372, 0.4032, 0.9609], ["Ta", 0.7867, 0.1065, 0.5858], ["O", 0.8391, 0.9967, 0.7201], ["O", 0.1289, 0.1694, 0.7609], ["O", 0.5757, 0.2887, 0.3255], ["O", 0.4976, 0.727, 0.5408], ["O", 0.5699, 0.3146, 0.5879], ["O", 0.3178, 0.4064, 0.807], ["Ta", 0.3003, 0.9527, 0.3279], ["La", 0.2623, 0.6623, 0.155], ["O", 0.0363, 0.8441, 0.4719], ["O", 0.9776, 0.1769, 0.5954], ["O", 0.0709, 0.3757, 0.6628], ["La", 0.7157, 0.3355, 0.9475], ["O", 0.1991, 0.4488, 0.1199], ["O", 0.9389, 0.8919, 0.9081], ["O", 0.9185, 0.1652, 0.9093], ["O", 0.581, 0.9005, 0.396], ["O", 0.63, 0.0422, 0.5804], ["La", 0.9837, 0.4331, 0.2452], ["O", 0.8148, 0.0314, 0.0599], ["O", 0.6452, 0.5385, 0.8717], ["O", 0.1518, 0.564, 0.8899], ["O", 0.1602, 0.7886, 0.0186], ["O", 0.9064, 0.0979, 0.2623], ["O", 0.5934, 0.5305, 0.4412], ["Ta", 0.4346, 0.3297, 0.69], ["O", 0.885, 0.4104, 0.8295], ["Ta", 0.1095, 0.9207, 0.9387], ["O", 0.8606, 0.9935, 0.4756], ["Ta", 0.9572, 0.1555, 0.1043], ["O", 0.7673, 0.2168, 0.4511], ["O", 0.3637, 0.9271, 0.4801], ["O", 0.1214, 0.2987, 0.4015], ["O", 0.4441, 0.6589, 0.2939], ["Ta", 0.5283, 0.8741, 0.8427], ["Ta", 0.7833, 0.6036, 0.4267], ["Ta", 0.9715, 0.2637, 0.7635], ["Ta", 0.6687, 0.3583, 0.4422], ["O", 0.3749, 0.5353, 0.0044], ["La", 0.8125, 0.7946, 0.0826], ["O", 0.3283, 0.258, 0.0079], ["O", 0.1397, 0.5724, 0.301], ["O", 0.0632, 0.6473, 0.5895], ["O", 0.654, 0.1152, 0.8696], ["Ta", 0.1365, 0.2419, 0.5561], ["O", 0.5902, 0.7088, 0.0929], ["Ta", 0.1116, 0.6875, 0.4261], ["O", 0.9364, 0.8495, 0.24]]}, "structure_after_r2scan": {"lattice_angstrom": [[10.986, -0.101, -0.251], [-0.101, 11.119, -0.097], [-0.251, -0.097, 11.139]], "sites_fractional": [["O", 0.7111, 0.6929, 0.2975], ["Ta", 0.5197, 0.8913, 0.5632], ["O", 0.6618, 0.9163, 0.1872], ["O", 0.1588, 0.8937, 0.7636], ["Ta", 0.5692, 0.7951, 0.2534], ["Ta", 0.7979, 0.0137, 0.8832], ["O", 0.9264, 0.5642, 0.0505], ["O", 0.0743, 0.3559, 0.9055], ["O", 0.7729, 0.4809, 0.5638], ["O", 0.9502, 0.6187, 0.4029], ["Ta", 0.9868, 0.9603, 0.3537], ["O", 0.1903, 0.0909, 0.5682], ["Ta", 0.4251, 0.5672, 0.4408], ["O", 0.4689, 0.7139, 0.8539], ["O", 0.4377, 0.5069, 0.6303], ["La", 0.648, 0.6117, 0.6789], ["Ta", 0.2399, 0.0449, 0.7236], ["O", 0.7014, 0.8639, 0.9124], ["Ta", 0.5421, 0.5663, 0.9976], ["O", 0.3772, 0.1581, 0.7475], ["O", 0.8012, 0.2259, 0.7079], ["La", 0.2762, 0.2806, 0.2434], ["O", 0.0812, 0.0446, 0.0651], ["O", 0.2688, 0.0459, 0.9095], ["O", 0.3556, 0.4355, 0.3661], ["O", 0.782, 0.7173, 0.5538], ["O", 0.8126, 0.2613, 0.1202], ["O", 0.2754, 0.634, 0.5007], ["O", 0.8942, 0.6535, 0.8092], ["O", 0.411, 0.9244, 0.7119], ["La", 0.952, 0.8103, 0.671], ["O", 0.1466, 0.0248, 0.3257], ["O", 0.546, 0.1886, 0.0568], ["O", 0.2134, 0.7965, 0.3306], ["O", 0.7883, 0.438, 0.3427], ["O", 0.5066, 0.2979, 0.8481], ["O", 0.2955, 0.3016, 0.5779], ["O", 0.6253, 0.8434, 0.7007], ["O", 0.3742, 0.0998, 0.2679], ["Ta", 0.4318, 0.1556, 0.9324], ["La", 0.6635, 0.1359, 0.2306], ["La", 0.2765, 0.6296, 0.7194], ["O", 0.4743, 0.9831, 0.9499], ["O", 0.0633, 0.2656, 0.1628], ["O", 0.6035, 0.4447, 0.0826], ["Ta", 0.9721, 0.5356, 0.894], ["O", 0.4046, 0.8626, 0.2127], ["Ta", 0.2329, 0.4141, 0.9535], ["Ta", 0.7905, 0.0988, 0.5808], ["O", 0.8451, 0.9933, 0.7172], ["O", 0.108, 0.1452, 0.7759], ["O", 0.5697, 0.2976, 0.3298], ["O", 0.4871, 0.7227, 0.5547], ["O", 0.5666, 0.3196, 0.5938], ["O", 0.3106, 0.4233, 0.7961], ["Ta", 0.3086, 0.9556, 0.3234], ["La", 0.2625, 0.6646, 0.1617], ["O", 0.0466, 0.8466, 0.4767], ["O", 0.9715, 0.1782, 0.5903], ["O", 0.0691, 0.3692, 0.6668], ["La", 0.7054, 0.317, 0.9342], ["O", 0.2, 0.4526, 0.1144], ["O", 0.9602, 0.8931, 0.9017], ["O", 0.9069, 0.1676, 0.9151], ["O", 0.5809, 0.8734, 0.4044], ["O", 0.6296, 0.0377, 0.5733], ["La", 0.9769, 0.4413, 0.2431], ["O", 0.8288, 0.0114, 0.0567], ["O", 0.6353, 0.5248, 0.8661], ["O", 0.1443, 0.5743, 0.8884], ["O", 0.1841, 0.8105, 0.0284], ["O", 0.9103, 0.0926, 0.2638], ["O", 0.5962, 0.5324, 0.4483], ["Ta", 0.4258, 0.3387, 0.6887], ["O", 0.8739, 0.4052, 0.827], ["Ta", 0.1269, 0.9364, 0.9455], ["O", 0.8641, 0.9879, 0.4726], ["Ta", 0.9476, 0.1516, 0.1062], ["O", 0.7588, 0.2106, 0.4496], ["O", 0.3705, 0.9521, 0.4806], ["O", 0.1048, 0.3124, 0.3967], ["O", 0.4463, 0.6564, 0.299], ["Ta", 0.5303, 0.8691, 0.8424], ["Ta", 0.7845, 0.6005, 0.4281], ["Ta", 0.9699, 0.2595, 0.7634], ["Ta", 0.669, 0.3561, 0.4555], ["O", 0.3715, 0.5429, 0.9998], ["La", 0.8143, 0.7914, 0.0853], ["O", 0.3141, 0.2671, 0.0019], ["O", 0.1333, 0.5811, 0.2991], ["O", 0.0929, 0.6654, 0.6105], ["O", 0.6587, 0.0985, 0.8619], ["Ta", 0.1251, 0.2572, 0.5491], ["O", 0.5916, 0.7065, 0.0871], ["Ta", 0.1197, 0.69, 0.4361], ["O", 0.9482, 0.8433, 0.2427]]}, "run_times": ["r²SCAN and HSE06 on the channel's crystal in our DFT code (4 atoms): 11 s on 16 vCPUs (Intel Xeon).", "melt, quench and vibrations of the glass with PET-MAD, 6 runs (96 atoms): 793 to 2,011 s each on 4 vCPUs (AMD EPYC, Intel Xeon).", "r²SCAN relaxation of the glass in our DFT code, 6 runs (96 atoms): 142 to 574 s each on 16 vCPUs (AMD EPYC, Intel Xeon).", "levels of the glass in our DFT code, once with HSE06 and twice with dielectric-dependent PBE0, 6 runs (96 atoms): 222 to 411 s each on 16 vCPUs (AMD EPYC, Intel Xeon).", "melt and quench of the insulator on the channel with PET-MAD, 10 runs (273 atoms): 825 to 3,302 s each on 16 vCPUs (AMD EPYC, Intel Xeon).", "r²SCAN relaxation of the stack in our DFT code, 10 runs (363 atoms): 360 to 1,024 s each on 16 vCPUs (AMD EPYC, Intel Xeon)."]}